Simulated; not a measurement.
{"formula": "ScTaCr4", "space_group": "F-43m", "property": "relaxed structure and formation energy", "method": {"name": "r²SCAN", "program": "dft", "known_error": "On alloys and other crystals with few anions or none in our tests, it missed measured formation enthalpies by 0.05 eV per atom and volumes by 1.5% on average. Its competing phases and elements may have used any of our builds. Put on one zero, their energies agreed within 0.13 meV per atom in nine of ten, but about one magnetic run in fifty ended in another state."}, "notes": ["A learned potential took the relaxation's first steps, and DFT finished it. No distortion of lower symmetry was looked for, except any that an order of spins or orbitals brings, so the crystal may be unstable against one.", "The values with spin–orbit coupling rest on a further run, with no atom moved. All the others leave it out.", "The hull is built from a list of measured and predicted phases of these elements, in the same method. Most of those were relaxed by a learned potential and then loosely by DFT, which in a few left the potential's cell as it was.", "In our tests the cohesive energies of 22 transition metals missed by 0.4 eV per atom on average, and a compound carries its elements' errors in proportion.", "The states at the Fermi level are averaged over about 0.1 eV.", "Our list of phases has no other structure of this formula, so none was compared.", "r²SCAN puts the magnetic metals Cr, Fe and Co too low in energy beside many of their compounds, so one that has been made can seem unstable, most of all where that element is among its competing phases. In our tests, the formation energies of CoSb, Co₂P, Zr₂Co, HfCo₂, FeGe, FeSi and Cr₃Si lay about 0.1 to 0.2 eV per atom above measured ones, but those of Pt's alloys with Cr or Fe (CrPt₃, FePt, FePt₃ and Fe₃Pt) lay about as far below."], "structure": {"cell": {"a": 6.96}, "sites": [["Sc", "4a", 0, 0, 0], ["Ta", "4c", 0.25, 0.25, 0.25], ["Cr", "16e", 0.6251, 0.6251, 0.6251]], "relaxed_in": "r²SCAN", "before_relaxation": {"source": "a calculated one from the Alexandria database", "space_group": "F-43m", "cell": {"a": 6.995}, "sites": [["Sc", "4a", 0, 0, 0], ["Ta", "4c", 0.25, 0.25, 0.25], ["Cr", "16e", 0.625, 0.625, 0.625]]}}, "values": {"formation_energy_eV_per_atom": 0.177, "energy_above_hull_meV_per_atom": 178, "cohesive_energy_eV_per_atom": 4.15, "band_gap_eV": 0.0, "states_at_fermi_level_per_eV_per_atom": 0.44, "unenhanced_sommerfeld_coefficient_mJ_per_K2_per_mol_of_atoms": 1.04, "density_g_per_cm3": 8.55, "volume_Å3_per_atom": 14.05, "magnetic_order": "none", "formation_energy_with_spin_orbit_eV_per_atom": 0.175, "band_gap_with_spin_orbit_eV": 0.0, "states_at_fermi_level_with_spin_orbit_per_eV_per_atom": 0.45, "dimensions_of_bonding": 3, "is_polar": false, "nearest_neighbours_Å": {"Cr–Cr": 2.46, "Sc–Cr": 2.89, "Ta–Cr": 2.89}, "neighbours": {"Sc": "12 Cr at 2.89 Å and 4 Ta at 3.01 Å", "Ta": "12 Cr at 2.89 Å and 4 Sc at 3.01 Å", "Cr": "6 Cr at 2.46 Å, 3 Sc at 2.89 Å and 3 Ta at 2.89 Å [icosahedron]"}, "lowest_mixture_of_other_formulas": [{"formula": "Cr", "share_of_atoms": 0.667}, {"formula": "Ta", "space_group": "P-42_1m", "share_of_atoms": 0.167, "formation_energy_eV_per_atom": -0.01, "lies_below_the_elements_reference": true, "structure_is_from": "the Materials Project"}, {"formula": "Sc", "share_of_atoms": 0.167}], "energy_above_that_mixture_meV_per_atom": 178}, "notes_on_the_results": {"notes": ["The formation energy is relative to hcp Sc (ferromagnetic in r²SCAN, unlike the real metal; the moments lower that metal by about 40 meV per Sc atom), bcc Ta and antiferromagnetic bcc Cr.", "No lower state came from starting with parallel or opposed spins."]}, "run_times": {"relaxation_and_ground_state": ["The learned potential PET-OMat, first guess at the structure, which DFT may not use (6 atoms): 6 s on 4 vCPUs (AMD EPYC).", "r²SCAN single point, 19 runs: from 5 s (6 atoms, 7×7×7 k-mesh, light settings) to 47 s (12 atoms, 216 k-points, spin-polarised, light settings) on 4 vCPUs (AMD EPYC), summing to 6.5 min.", "r²SCAN relaxation (6 atoms, 432 k-points, 3 steps): 9 s on 4 vCPUs (AMD EPYC).", "r²SCAN relaxation, 3 runs (12 atoms): from 13 s (216 k-points, 5 steps) to 60 s (245 k-points, spin-polarised, 10 steps) on 16 vCPUs (AMD EPYC), summing to 1.9 min.", "r²SCAN single point with band energies (6 atoms, 8×8×8 k-mesh, bands at 108 k-points): 14 s on 4 vCPUs (AMD EPYC).", "r²SCAN single point with density of states (6 atoms, 6×6×6 k-mesh, 12×12×12 k-mesh for the density of states): 12 s on 4 vCPUs (AMD EPYC).", "r²SCAN+SOC single point with density of states (6 atoms, 6×6×6 k-mesh, 12×12×12 k-mesh for the density of states): 7 s on 16 vCPUs (AMD EPYC).", "Together these used 62 vCPU-minutes."]}}